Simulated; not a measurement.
{"series": "Hf0.5Zr0.5O2 with 2 X on cation sites and 2 Ta on cation sites, in a cell of 32 formula units, stress-free", "what_changes": "the element X", "about": "These values are gathered from the members' own records, and the series may have further members that aren't given here. A pair of members is compared in the methods that have both. The methods disagree on it if two put it in opposite orders, each by more than any stated margin, and it's otherwise too close to tell if one is within that margin. Signs are counted likewise. A percentage is null where the mean size is within the margin. Agreement between methods doesn't show that they're right.", "quantities": [{"quantity": "the monoclinic (P2₁/c) phase's energy over the polar phase's, in meV per formula unit", "methods_and_checks": ["DFT, from structures that the learned potential PET-MAD proposed. Each semilocal functional has its own relaxations, and any other method is a single point on those of r²SCAN+rVV10. The nearest checks against measurements follow, for r²SCAN+rVV10. The tetragonal phase's energy over the monoclinic's at 0 K, against the heats of that change in hot HfO2 and ZrO2: 28% too high on 2 values (mark 30%); the change is 98% off. This missed our marks. Whether the dopants with which one lab found a high remanent polarisation (Y, La, Sr, Ba, Nd, Sm and Er) favour polar over monoclinic HfO2, at 6.25%, more than those with a low one (Al, Ga, In, Mg, Co and Ni): 42 of 42 pairs go the right way. This met our marks. The order within either group wasn't tested. Which way HfO2's phases move with more Y, Sr, Ba, Mg or Ce, against experiment: 5 of 6 go the right way. This met our marks. The wrong one is Mg's."], "members": [{"member": "Al", "r²SCAN+rVV10": -38.7, "r²SCAN": -54.3, "PBEsol": -55.4, "LDA": -44.3, "HSE06": -66.3}, {"member": "Ga", "r²SCAN+rVV10": -35.7, "r²SCAN": -51.7, "PBEsol": -52.4, "LDA": -41.0, "HSE06": -63.2}, {"member": "In", "r²SCAN+rVV10": -32.2, "r²SCAN": -48.8, "PBEsol": -49.1, "LDA": -36.9, "HSE06": -59.0}, {"member": "Sc", "r²SCAN+rVV10": -39.6, "r²SCAN": -56.1, "PBEsol": -57.2, "LDA": -45.2, "HSE06": -66.1}, {"member": "Y", "r²SCAN+rVV10": -32.4, "r²SCAN": -49.0, "PBEsol": -50.2, "LDA": -37.9, "HSE06": -59.0}, {"member": "La", "r²SCAN+rVV10": -19.8, "r²SCAN": -36.9, "PBEsol": -37.5, "LDA": -24.2, "HSE06": -46.3}, {"member": "Gd", "r²SCAN+rVV10": -29.7, "r²SCAN": -46.4, "PBEsol": -47.7, "LDA": -35.4, "HSE06": -55.9}, {"member": "Lu", "r²SCAN+rVV10": -35.4, "r²SCAN": -52.1, "PBEsol": -53.1, "LDA": -41.1, "HSE06": -61.5}], "agreement": {"margin": 2.0, "all methods": {"on_each_member's_sign": {"agree": 8, "disagree": 0}, "on_each_pair's_order": {"agree": 24, "disagree": 0, "too_close_to_tell": 4}}, "r²SCAN against r²SCAN+rVV10": {"on_each_member's_sign": {"agree": 8, "disagree": 0}, "on_each_pair's_order": {"agree": 25, "disagree": 0, "too_close_to_tell": 3}, "mean_difference": -16.5, "mean_absolute_difference_as_percent_of_the_mean_size": 50.0, "mean_absolute_difference_in_changes_between_members_as_percent_of_their_mean_size": 7.4}, "PBEsol against r²SCAN+rVV10": {"on_each_member's_sign": {"agree": 8, "disagree": 0}, "on_each_pair's_order": {"agree": 24, "disagree": 0, "too_close_to_tell": 4}, "mean_difference": -17.4, "mean_absolute_difference_as_percent_of_the_mean_size": 52.8, "mean_absolute_difference_in_changes_between_members_as_percent_of_their_mean_size": 8.7}, "LDA against r²SCAN+rVV10": {"on_each_member's_sign": {"agree": 8, "disagree": 0}, "on_each_pair's_order": {"agree": 24, "disagree": 0, "too_close_to_tell": 4}, "mean_difference": -5.31, "mean_absolute_difference_as_percent_of_the_mean_size": 16.1, "mean_absolute_difference_in_changes_between_members_as_percent_of_their_mean_size": 7.7}, "HSE06 against r²SCAN+rVV10": {"on_each_member's_sign": {"agree": 8, "disagree": 0}, "on_each_pair's_order": {"agree": 25, "disagree": 0, "too_close_to_tell": 3}, "mean_difference": -26.7, "mean_absolute_difference_as_percent_of_the_mean_size": 81.1, "mean_absolute_difference_in_changes_between_members_as_percent_of_their_mean_size": 9.1}}}, {"quantity": "the tetragonal (P4₂/nmc) phase's energy over the polar phase's, in meV per formula unit", "methods_and_checks": ["DFT, from structures that the learned potential PET-MAD proposed. Each semilocal functional has its own relaxations, and any other method is a single point on those of r²SCAN+rVV10. The nearest checks against measurements follow, for r²SCAN+rVV10. The tetragonal phase's energy over the monoclinic's at 0 K, against the heats of that change in hot HfO2 and ZrO2: 28% too high on 2 values (mark 30%); the change is 98% off. This missed our marks. Whether the dopants with which one lab found a high remanent polarisation (Y, La, Sr, Ba, Nd, Sm and Er) favour polar over monoclinic HfO2, at 6.25%, more than those with a low one (Al, Ga, In, Mg, Co and Ni): 42 of 42 pairs go the right way. This met our marks. The order within either group wasn't tested. Which way HfO2's phases move with more Y, Sr, Ba, Mg or Ce, against experiment: 5 of 6 go the right way. This met our marks. The wrong one is Mg's."], "members": [{"member": "Al", "note": "Its own record lists a doubt. The cell that is listed as tetragonal is so only on average. It has distorted with the cell's own period, and only 54% of the Hf and Zr that could have eight bonds keep them. An undistorted tetragonal phase would lie higher.", "r²SCAN+rVV10": 17.8, "r²SCAN": 12.0, "PBEsol": 17.7, "LDA": 17.2, "HSE06": 10.1}, {"member": "Ga", "note": "Its own record lists a doubt. Of the Hf and Zr that could have eight bonds in the tetragonal cell, fewer keep them in r²SCAN (25%) and PBEsol (46%) than in r²SCAN+rVV10 (82%). So that cell has distorted there, and part of the difference between the functionals is one of structure.", "r²SCAN+rVV10": 20.9, "PBEsol": 20.0, "LDA": 15.4, "HSE06": 16.7}, {"member": "In", "r²SCAN+rVV10": 52.9, "r²SCAN": 52.8, "PBEsol": 49.5, "LDA": 43.7, "HSE06": 51.1}, {"member": "Sc", "r²SCAN+rVV10": 54.8, "r²SCAN": 55.4, "PBEsol": 52.1, "LDA": 44.3, "HSE06": 54.3}, {"member": "Y", "r²SCAN+rVV10": 37.5, "r²SCAN": 38.6, "PBEsol": 36.3, "LDA": 25.1, "HSE06": 38.1}, {"member": "La", "r²SCAN+rVV10": 25.6, "r²SCAN": 27.3, "PBEsol": 23.9, "LDA": 13.9, "HSE06": 27.7}, {"member": "Gd", "note": "Its own record lists a doubt. Of the Hf and Zr that could have eight bonds in the tetragonal cell, fewer keep them in r²SCAN (68%) than in r²SCAN+rVV10 (100%). So that cell has distorted there, and part of the difference between the functionals is one of structure.", "r²SCAN+rVV10": 34.1, "PBEsol": 33.1, "LDA": 22.1, "HSE06": 34.3}, {"member": "Lu", "r²SCAN+rVV10": 45.1, "r²SCAN": 46.0, "PBEsol": 43.5, "LDA": 33.5, "HSE06": 44.1}]}, {"quantity": "the polar phase's gap, in eV", "methods_and_checks": ["DFT, from structures that the learned potential PET-MAD proposed. Each semilocal functional has its own relaxations, and any other method is a single point on those of r²SCAN+rVV10. The gap counts a defect's level. The nearest checks against measurements follow. The HSE06 gap, against a film of Hf0.5Zr0.5O2: 6% too high on 1 value (mark 10%). This met our marks."], "members": [{"member": "Al", "r²SCAN+rVV10": 4.21, "r²SCAN": 4.23, "PBEsol": 3.72, "LDA": 3.71, "HSE06": 5.36}, {"member": "Ga", "r²SCAN+rVV10": 4.24, "r²SCAN": 4.25, "PBEsol": 3.73, "LDA": 3.72, "HSE06": 5.38}, {"member": "In", "r²SCAN+rVV10": 4.21, "r²SCAN": 4.21, "PBEsol": 3.7, "LDA": 3.7, "HSE06": 5.35}, {"member": "Sc", "r²SCAN+rVV10": 4.21, "r²SCAN": 4.21, "PBEsol": 3.7, "LDA": 3.7, "HSE06": 5.34}, {"member": "Y", "r²SCAN+rVV10": 4.19, "r²SCAN": 4.2, "PBEsol": 3.69, "LDA": 3.69, "HSE06": 5.33}, {"member": "La", "r²SCAN+rVV10": 4.12, "r²SCAN": 4.14, "PBEsol": 3.63, "LDA": 3.62, "HSE06": 5.26}, {"member": "Gd", "r²SCAN+rVV10": 4.19, "r²SCAN": 4.19, "PBEsol": 3.68, "LDA": 3.68, "HSE06": 5.33}, {"member": "Lu", "r²SCAN+rVV10": 4.18, "r²SCAN": 4.18, "PBEsol": 3.68, "LDA": 3.67, "HSE06": 5.33}], "agreement": {"margin": 0.03, "all methods": {"on_each_member's_sign": {"agree": 8, "disagree": 0}, "on_each_pair's_order": {"agree": 9, "disagree": 0, "too_close_to_tell": 19}}, "r²SCAN against r²SCAN+rVV10": {"on_each_member's_sign": {"agree": 8, "disagree": 0}, "on_each_pair's_order": {"agree": 10, "disagree": 0, "too_close_to_tell": 18}, "mean_difference": 0.0075, "mean_absolute_difference_as_percent_of_the_mean_size": 0.2, "mean_absolute_difference_in_changes_between_members_as_percent_of_their_mean_size": 26.2}, "PBEsol against r²SCAN+rVV10": {"on_each_member's_sign": {"agree": 8, "disagree": 0}, "on_each_pair's_order": {"agree": 10, "disagree": 0, "too_close_to_tell": 18}, "mean_difference": -0.502, "mean_absolute_difference_as_percent_of_the_mean_size": 12.0, "mean_absolute_difference_in_changes_between_members_as_percent_of_their_mean_size": 26.2}, "LDA against r²SCAN+rVV10": {"on_each_member's_sign": {"agree": 8, "disagree": 0}, "on_each_pair's_order": {"agree": 9, "disagree": 0, "too_close_to_tell": 19}, "mean_difference": -0.508, "mean_absolute_difference_as_percent_of_the_mean_size": 12.1, "mean_absolute_difference_in_changes_between_members_as_percent_of_their_mean_size": 20.6}, "HSE06 against r²SCAN+rVV10": {"on_each_member's_sign": {"agree": 8, "disagree": 0}, "on_each_pair's_order": {"agree": 10, "disagree": 0, "too_close_to_tell": 18}, "mean_difference": 1.14, "mean_absolute_difference_as_percent_of_the_mean_size": 27.2, "mean_absolute_difference_in_changes_between_members_as_percent_of_their_mean_size": 17.8}}}, {"quantity": "the barrier to uniform reversal by the tetragonal structure, in meV per formula unit", "methods_and_checks": ["DFT, from structures that the learned potential PET-MAD proposed. Each semilocal functional has its own relaxations, and any other method is a single point on those of r²SCAN+rVV10. A barrier is its top over the starting state, so it leaves out the larger climb from any lower structure on the way. Barriers have no measured values. The nearest checks against measurements follow, for r²SCAN+rVV10. The steepest slope of a uniform reversal's energy against its polarisation, on the route where it's least, against the coercive fields along c of (111) HfO2 films with Ce, Y or Zr: 7.7 times as large on 5 values (mark 50%). This missed our marks. Films switch by nuclei and moving walls."], "members": [{"member": "Al", "r²SCAN+rVV10": 42.2, "r²SCAN": 37.0, "PBEsol": 44.6, "LDA": 45.5, "HSE06": 34.2}, {"member": "Ga", "r²SCAN+rVV10": 38.0, "r²SCAN": 37.1, "PBEsol": 37.3, "LDA": 37.4, "HSE06": 31.4}, {"member": "In", "r²SCAN+rVV10": 59.9, "r²SCAN": 57.8, "PBEsol": 56.4, "LDA": 56.3, "HSE06": 56.3}, {"member": "Sc", "r²SCAN+rVV10": 63.5, "r²SCAN": 61.4, "PBEsol": 60.8, "LDA": 59.2, "HSE06": 60.5}, {"member": "Y", "r²SCAN+rVV10": 52.9, "r²SCAN": 51.5, "PBEsol": 50.7, "LDA": 45.7, "HSE06": 50.6}, {"member": "La", "r²SCAN+rVV10": 40.1, "r²SCAN": 38.2, "PBEsol": 38.1, "LDA": 36.5, "HSE06": 38.4}, {"member": "Gd", "note": "Its own record lists a doubt. The free path reaches the same state as the route by the tetragonal structure over a lower top whose rows are also in step, so that band's barrier may be only an upper bound. The rest of the free path needn't be uniform, though.", "r²SCAN": 52.1, "PBEsol": 48.2, "LDA": 43.1, "HSE06": 47.4}, {"member": "Lu", "r²SCAN+rVV10": 58.3, "r²SCAN": 57.0, "PBEsol": 55.8, "LDA": 52.1, "HSE06": 54.8}]}, {"quantity": "the barrier to uniform reversal across the cation planes, in meV per formula unit", "methods_and_checks": ["DFT, from structures that the learned potential PET-MAD proposed. Each semilocal functional has its own relaxations, and any other method is a single point on those of r²SCAN+rVV10. A barrier is its top over the starting state, so it leaves out the larger climb from any lower structure on the way. Barriers have no measured values. The nearest checks against measurements follow, for r²SCAN+rVV10. The steepest slope of a uniform reversal's energy against its polarisation, on the route where it's least, against the coercive fields along c of (111) HfO2 films with Ce, Y or Zr: 7.7 times as large on 5 values (mark 50%). This missed our marks. Films switch by nuclei and moving walls."], "members": [{"member": "Al", "r²SCAN+rVV10": 143.3, "r²SCAN": 158.0, "PBEsol": 144.0, "LDA": 139.2, "HSE06": 174.9}, {"member": "Ga", "r²SCAN+rVV10": 140.7, "r²SCAN": 155.0, "PBEsol": 143.2, "LDA": 138.6, "HSE06": 173.6}, {"member": "In", "r²SCAN+rVV10": 144.2, "r²SCAN": 156.9, "PBEsol": 146.8, "LDA": 143.6, "HSE06": 175.2}, {"member": "Sc", "r²SCAN+rVV10": 144.5, "r²SCAN": 157.0, "PBEsol": 147.4, "LDA": 144.4, "HSE06": 175.6}, {"member": "Y", "r²SCAN+rVV10": 143.8, "r²SCAN": 156.2, "PBEsol": 146.7, "LDA": 143.9, "HSE06": 175.3}, {"member": "La", "r²SCAN+rVV10": 134.0, "r²SCAN": 145.6, "PBEsol": 136.2, "LDA": 133.9, "HSE06": 164.3}, {"member": "Gd", "r²SCAN+rVV10": 140.5, "r²SCAN": 152.8, "PBEsol": 143.4, "LDA": 140.6, "HSE06": 171.8}, {"member": "Lu", "r²SCAN+rVV10": 146.3, "r²SCAN": 159.0, "PBEsol": 149.6, "LDA": 146.8, "HSE06": 177.6}], "agreement": {"margin": 2.0, "all methods": {"on_each_member's_sign": {"agree": 8, "disagree": 0}, "on_each_pair's_order": {"agree": 14, "disagree": 0, "too_close_to_tell": 14}}, "r²SCAN against r²SCAN+rVV10": {"on_each_member's_sign": {"agree": 8, "disagree": 0}, "on_each_pair's_order": {"agree": 16, "disagree": 0, "too_close_to_tell": 12}, "mean_difference": 12.9, "mean_absolute_difference_as_percent_of_the_mean_size": 9.1, "mean_absolute_difference_in_changes_between_members_as_percent_of_their_mean_size": 28.0}, "PBEsol against r²SCAN+rVV10": {"on_each_member's_sign": {"agree": 8, "disagree": 0}, "on_each_pair's_order": {"agree": 18, "disagree": 0, "too_close_to_tell": 10}, "mean_difference": 2.5, "mean_absolute_difference_as_percent_of_the_mean_size": 1.8, "mean_absolute_difference_in_changes_between_members_as_percent_of_their_mean_size": 19.8}, "LDA against r²SCAN+rVV10": {"on_each_member's_sign": {"agree": 8, "disagree": 0}, "on_each_pair's_order": {"agree": 18, "disagree": 0, "too_close_to_tell": 10}, "mean_difference": -0.788, "mean_absolute_difference_as_percent_of_the_mean_size": 0.7, "mean_absolute_difference_in_changes_between_members_as_percent_of_their_mean_size": 38.7}, "HSE06 against r²SCAN+rVV10": {"on_each_member's_sign": {"agree": 8, "disagree": 0}, "on_each_pair's_order": {"agree": 16, "disagree": 0, "too_close_to_tell": 12}, "mean_difference": 31.4, "mean_absolute_difference_as_percent_of_the_mean_size": 22.1, "mean_absolute_difference_in_changes_between_members_as_percent_of_their_mean_size": 19.1}}}, {"quantity": "the barrier on the lowest free path found, in meV per formula unit", "methods_and_checks": ["DFT, from structures that the learned potential PET-MAD proposed. Each semilocal functional has its own relaxations, and any other method is a single point on those of r²SCAN+rVV10. A barrier is its top over the starting state, so it leaves out the larger climb from any lower structure on the way. On a free path the rows of atoms needn't reverse in step, so its barrier depends on the cell's size. The main method is r²SCAN+rVV10. The other methods have only the saddle that is highest in the main one. Barriers have no measured values. The nearest checks against measurements follow, for r²SCAN+rVV10. The steepest slope of a uniform reversal's energy against its polarisation, on the route where it's least, against the coercive fields along c of (111) HfO2 films with Ce, Y or Zr: 7.7 times as large on 5 values (mark 50%). This missed our marks. Films switch by nuclei and moving walls."], "members": [{"member": "Al", "r²SCAN+rVV10": 27.3, "r²SCAN": 22.8, "PBEsol": 28.0, "LDA": 29.2, "HSE06": 21.6}, {"member": "Ga", "r²SCAN+rVV10": 29.2, "r²SCAN": 25.2, "PBEsol": 28.3, "LDA": 28.9, "HSE06": 23.5}, {"member": "In", "note": "Its own record lists a doubt. In r²SCAN no saddle was found near the free path's top, so it has no value there.", "r²SCAN+rVV10": 50.7, "PBEsol": 49.6, "LDA": 48.2}, {"member": "Sc", "r²SCAN+rVV10": 54.3, "r²SCAN": 59.4, "PBEsol": 54.0, "LDA": 53.1}, {"member": "Y", "r²SCAN+rVV10": 46.9, "r²SCAN": 45.6, "PBEsol": 45.2, "LDA": 42.6, "HSE06": 44.7}, {"member": "La", "r²SCAN+rVV10": 34.3, "r²SCAN": 32.5, "PBEsol": 32.7, "LDA": 30.6, "HSE06": 32.1}, {"member": "Gd", "note": "Its rows are in step at its top.", "r²SCAN+rVV10": 43.9, "r²SCAN": 42.4, "PBEsol": 42.4, "LDA": 39.9, "HSE06": 41.4}, {"member": "Lu", "note": "Its rows are in step at its top.", "r²SCAN+rVV10": 53.1, "r²SCAN": 51.7, "PBEsol": 51.1, "LDA": 49.0, "HSE06": 49.6}]}, {"quantity": "the polarisation that reverses by the tetragonal structure, in μC/cm²", "methods_and_checks": ["DFT, from structures that the learned potential PET-MAD proposed. Each semilocal functional has its own relaxations, and any other method is a single point on those of r²SCAN+rVV10. The nearest checks against measurements follow, for r²SCAN+rVV10. The polarisation by the tetragonal route, against spontaneous ones inferred from Y-doped HfO2 films: 12% off on 3 values (mark 20%). This met our marks. That polarisation, against √3 times the remanent one of (111) HfO2 films with Ce, Y or Zr: 2.1 times as large on 5 values (mark 20%); the changes are 46% off; 2 of 2 go the right way. This missed our marks. A remanent value counts only the part of a film that is polar and switches."], "members": [{"member": "Al", "r²SCAN+rVV10": 48.6, "r²SCAN": 45.6, "PBEsol": 49.5, "LDA": 52.6}, {"member": "Ga", "r²SCAN+rVV10": 49.7, "r²SCAN": 47.0, "PBEsol": 50.4, "LDA": 53.2}, {"member": "In", "r²SCAN+rVV10": 53.5, "r²SCAN": 51.4, "PBEsol": 54.0, "LDA": 56.3}, {"member": "Sc", "r²SCAN+rVV10": 54.0, "r²SCAN": 52.1, "PBEsol": 54.7, "LDA": 57.1}, {"member": "Y", "r²SCAN+rVV10": 53.1, "r²SCAN": 51.0, "PBEsol": 53.7, "LDA": 56.0}, {"member": "La", "r²SCAN+rVV10": 51.5, "r²SCAN": 49.3, "PBEsol": 51.9, "LDA": 54.1}, {"member": "Gd", "r²SCAN+rVV10": 53.1, "r²SCAN": 50.9, "PBEsol": 53.6, "LDA": 55.8}, {"member": "Lu", "r²SCAN+rVV10": 53.6, "r²SCAN": 51.7, "PBEsol": 54.2, "LDA": 56.5}], "agreement": {"margin": 0.3, "all methods": {"on_each_member's_sign": {"agree": 8, "disagree": 0}, "on_each_pair's_order": {"agree": 25, "disagree": 0, "too_close_to_tell": 3}}, "r²SCAN against r²SCAN+rVV10": {"on_each_member's_sign": {"agree": 8, "disagree": 0}, "on_each_pair's_order": {"agree": 26, "disagree": 0, "too_close_to_tell": 2}, "mean_difference": -2.26, "mean_absolute_difference_as_percent_of_the_mean_size": 4.3, "mean_absolute_difference_in_changes_between_members_as_percent_of_their_mean_size": 19.1}, "PBEsol against r²SCAN+rVV10": {"on_each_member's_sign": {"agree": 8, "disagree": 0}, "on_each_pair's_order": {"agree": 25, "disagree": 0, "too_close_to_tell": 3}, "mean_difference": 0.612, "mean_absolute_difference_as_percent_of_the_mean_size": 1.2, "mean_absolute_difference_in_changes_between_members_as_percent_of_their_mean_size": 8.1}, "LDA against r²SCAN+rVV10": {"on_each_member's_sign": {"agree": 8, "disagree": 0}, "on_each_pair's_order": {"agree": 25, "disagree": 0, "too_close_to_tell": 3}, "mean_difference": 3.06, "mean_absolute_difference_as_percent_of_the_mean_size": 5.9, "mean_absolute_difference_in_changes_between_members_as_percent_of_their_mean_size": 23.2}}}, {"quantity": "the polarisation that reverses across the cation planes, in μC/cm²", "methods_and_checks": ["DFT, from structures that the learned potential PET-MAD proposed. Each semilocal functional has its own relaxations, and any other method is a single point on those of r²SCAN+rVV10. The nearest checks against measurements follow, for r²SCAN+rVV10. The polarisation by the tetragonal route, against spontaneous ones inferred from Y-doped HfO2 films: 12% off on 3 values (mark 20%). This met our marks. That polarisation, against √3 times the remanent one of (111) HfO2 films with Ce, Y or Zr: 2.1 times as large on 5 values (mark 20%); the changes are 46% off; 2 of 2 go the right way. This missed our marks. A remanent value counts only the part of a film that is polar and switches."], "members": [{"member": "Al", "r²SCAN+rVV10": 74.1, "r²SCAN": 76.8, "PBEsol": 73.5, "LDA": 72.3}, {"member": "Ga", "r²SCAN+rVV10": 72.3, "r²SCAN": 74.7, "PBEsol": 71.8, "LDA": 71.1}, {"member": "In", "r²SCAN+rVV10": 67.7, "r²SCAN": 69.2, "PBEsol": 67.4, "LDA": 67.1}, {"member": "Sc", "r²SCAN+rVV10": 67.7, "r²SCAN": 68.9, "PBEsol": 67.3, "LDA": 67.0}, {"member": "Y", "r²SCAN+rVV10": 67.4, "r²SCAN": 68.8, "PBEsol": 67.1, "LDA": 66.9}, {"member": "La", "r²SCAN+rVV10": 67.8, "r²SCAN": 69.3, "PBEsol": 67.7, "LDA": 67.5}, {"member": "Gd", "r²SCAN+rVV10": 67.0, "r²SCAN": 68.6, "PBEsol": 66.9, "LDA": 66.7}, {"member": "Lu", "r²SCAN+rVV10": 67.3, "r²SCAN": 68.6, "PBEsol": 66.9, "LDA": 66.7}], "agreement": {"margin": 0.3, "all methods": {"on_each_member's_sign": {"agree": 8, "disagree": 0}, "on_each_pair's_order": {"agree": 18, "disagree": 0, "too_close_to_tell": 10}}, "r²SCAN against r²SCAN+rVV10": {"on_each_member's_sign": {"agree": 8, "disagree": 0}, "on_each_pair's_order": {"agree": 18, "disagree": 0, "too_close_to_tell": 10}, "mean_difference": 1.7, "mean_absolute_difference_as_percent_of_the_mean_size": 2.5, "mean_absolute_difference_in_changes_between_members_as_percent_of_their_mean_size": 21.9}, "PBEsol against r²SCAN+rVV10": {"on_each_member's_sign": {"agree": 8, "disagree": 0}, "on_each_pair's_order": {"agree": 20, "disagree": 0, "too_close_to_tell": 8}, "mean_difference": -0.337, "mean_absolute_difference_as_percent_of_the_mean_size": 0.5, "mean_absolute_difference_in_changes_between_members_as_percent_of_their_mean_size": 7.8}, "LDA against r²SCAN+rVV10": {"on_each_member's_sign": {"agree": 8, "disagree": 0}, "on_each_pair's_order": {"agree": 18, "disagree": 0, "too_close_to_tell": 10}, "mean_difference": -0.75, "mean_absolute_difference_as_percent_of_the_mean_size": 1.1, "mean_absolute_difference_in_changes_between_members_as_percent_of_their_mean_size": 20.6}}}]}